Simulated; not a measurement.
{"formula": "AgVO3", "space_group": "P2_1/m", "property": "Bader charges", "method": {"name": "r²SCAN, with Bader's analysis of the density", "program": "our DFT code", "known_error": "In our tests on over 100 crystals, our DFT code's and VASP's mean charges of an element differed by 0.01 e in the median, and by about 0.3 e at most, in perchlorates, where our DFT code's match a calculation with all the electrons."}, "notes": ["Sites are numbered by element in the order of the structure's list, and are given only where an element's atoms differ by 0.05 e or more.", "A Bader charge is not an oxidation state: in a salt it's usually smaller, and in an alloy it also counts how the atoms share the space.", "Our own script averages the atoms' charges, and gives any maximum of the density on a bond between two like atoms of a non-metal or metalloid to those atoms.", "The remaining notes are on the crystal's structure and ground state.", "r²SCAN puts Cu's and Ag's filled d levels too high, so such a compound's gap is typically 0.8 to 1.5 eV too narrow, and can close."], "caution": "The crystal's structure or ground state is in some doubt; see the notes after the results.", "structure": {"cell": {"a": 5.675, "b": 5.189, "c": 5.692, "beta": 109.29}, "sites": [["Ag", "2e", 0.0707, 0.25, 0.2411], ["V", "2e", 0.4496, 0.25, 0.8898], ["O", "2e", 0.3752, 0.25, 0.5892], ["O", "4f", 0.282, 0.508, 0.9783]], "relaxed_in": "r²SCAN", "starting_structure": "a calculated one from the Alexandria database"}, "values": {"mean_charges_e": {"Ag": 0.78, "V": 2.27, "O": -1.02}, "charges_of_unlike_sites_e": {"O1": -0.88, "O2": -1.09}, "mean_basin_volumes_Å3": {"Ag": 22.9, "V": 7.2, "O": 15.4}}, "ground_state": {"method": "r²SCAN", "program": "our DFT code", "energy_above_hull_meV_per_atom": 58, "magnetic_order": "none"}, "notes_on_the_results": {"notes": ["The basins leave out 4% of the cell, where the density is under 0.001 electrons per bohr³.", "The remaining notes are on the crystal's structure and ground state.", "The crystal's relaxation moved far from the starting structure.", "The crystal lies 58 meV per atom above another structure of this formula, one from the Materials Project in space group Cm."]}, "run_times": {"this_property": ["Our DFT code, r²SCAN single point with Bader charges (10 atoms, 252 k-points): 20 s on 4 vCPUs (AMD EPYC)."]}}